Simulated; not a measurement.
{"formula": "BAs", "space_group": "F-43m", "property": "a calculation that gave no result", "of": {"calculation": "a search for hops in a learned potential", "settings": {"ion": "As", "by": "interstitial"}}, "method": {"name": "a search for hops in a learned potential, for the crystal as relaxed in r²SCAN", "program": "UPET 0.3.1, and the DFT code"}, "notes": ["The remaining notes are on the crystal's structure and ground state.", "The gap in r²SCAN is typically 20 to 30% too narrow, by our tests."], "structure": {"cell": {"a": 4.784}, "sites": [["B", "4a", 0, 0, 0], ["As", "4c", 0.25, 0.25, 0.25]], "relaxed_in": "r²SCAN", "starting_structure": "a measured one from the Crystallography Open Database"}, "ground_state": {"method": "r²SCAN", "program": "dft", "energy_above_hull_meV_per_atom": 19, "magnetic_order": "none"}, "notes_on_the_results": {"notes": ["No barrier is given for interstitial As, since the learned potential PET-MAD lets the extra As bond to another, as a neutral atom would and an ion wouldn't, so it may have missed the ion's own hops. So DFT had no sound path to calculate. The search ran in the learned potential PET-MAD, in a supercell of 54 atoms that repeats every 10.1 Å, with the crystal's lattice held. The interstitial and its saddles were then relaxed again in a cell of 324 atoms (17.6 Å), whose energies are given. The potential has no notion of charge. The interstitial can rest in several forms. Form A is a pair of As atoms 2.14 Å apart that share one As site. Form B, which is 0.29 eV higher, is a pair of As atoms 2.20 Å apart that share one As site. Form C, which is 0.71 eV higher, is at (0.25, 0.25, 0.75), with 4 B at 2.14 to 2.17 Å and 6 As at 2.56 Å. Energies are counted from the interstitial's lowest form. The interstitial's lowest hops are one from form A to form B, in which 2 atoms move together, by 0.92 and 0.91 Å, with its saddle at 0.33 eV; one from form A to form A, in which 3 atoms move together, by 1.83, 1.04 and 1.04 Å, at 0.34 eV; one from form B to form B, in which 3 atoms move together, by 1.19, 1.18 and 1.16 Å, at 0.48 eV in the smaller cell; one from form A to form C, in which 2 atoms move together, by 1.30 and 1.04 Å, at 0.80 eV (0.33 in the smaller cell); one from form B to form C, in which 2 atoms move together, by 1.82 and 1.19 Å, at 0.80 eV (0.33 in the smaller cell). A saddle that is given only for the smaller cell couldn't be followed into the larger. Of 12 candidate hops, 5 were followed to a saddle. As the potential relaxes them, without DFT, the hops that it followed to a saddle cross the crystal in all three directions at 0.34 eV, which fails a check and may be far off. That figure doesn't count as a value. Every barrier, place, length and energy here, but the perfect crystal's, comes from structures that the learned potential relaxed and DFT didn't. The potential's own figures are also in doubt, since the interstitial's forms shift against each other by 0.52 eV between supercells of 54 and 324 atoms. Within one search, any second potential only recalculates the energies, with no atom moved, and its figures aren't given here."]}, "run_times": {"this_calculation": ["The learned potential PET-MAD, relaxations and nudged elastic bands for an interstitial's hops (55 atoms, at least 5 paths, minima and saddles relaxed again with 325 atoms): 3.0 min on 16 vCPUs (Intel Xeon)."]}}